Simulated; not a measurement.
{"formula": "RbSrPO4", "space_group": "Pnma", "property": "elastic stiffness", "method": {"name": "r²SCAN, from the stresses under strains of about 1% with the atoms relaxed, at 0 K", "program": "dft", "known_error": "In our tests of r²SCAN on semiconductors and insulators without moments, the bulk modulus was typically 6% from the measured one (167 crystals), and the shear modulus 4%, mostly too high (57)."}, "notes": ["The constants are the independent ones, in Voigt's notation, with x along a and y in the plane of a and b.", "The first three moduli are a polycrystal's, as Hill's means of Reuss's and Voigt's bounds, and they give the sound speeds and the Debye temperature. The hydrostatic bulk modulus is a single crystal's, in the limit of zero pressure. The minimum conductivity is Cahill's estimate of what vibrations alone would carry in the same solid fully disordered, at high temperature, and isn't the crystal's.", "An elastically stable crystal can still have unstable vibrations.", "The remaining notes are on the crystal's structure and ground state.", "The gap in r²SCAN is typically 20 to 30% too narrow, by our tests."], "caution": "The crystal's structure or ground state is in some doubt; see the notes after the results.", "structure": {"cell": {"a": 7.519, "b": 5.612, "c": 9.753}, "sites": [["Rb", "4c", 0.1499, 0.25, 0.0862], ["Sr", "4c", -0.0002, 0.25, 0.6947], ["P", "4c", 0.2233, 0.25, 0.4164], ["O", "4c", 0.0187, 0.25, 0.4238], ["O", "4c", 0.2989, 0.25, 0.5647], ["O", "8d", 0.2139, 0.5232, 0.8397]], "relaxed_in": "r²SCAN", "starting_structure": "a calculated one from the Materials Cloud three-dimensional crystals database, as copied in the data set Massive Atomic Diversity"}, "values": {"bulk_modulus_GPa": 64.6, "shear_modulus_GPa": 28.3, "young_modulus_GPa": 74.0, "poisson_ratio": 0.31, "elastically_stable": true, "elastic_constants_GPa": {"C11": 134, "C12": 38.3, "C13": 25.2, "C22": 117, "C23": 50.1, "C33": 106, "C44": 15.6, "C55": 24.0, "C66": 31.2}, "density_g_per_cm3": 4.33, "hydrostatic_bulk_modulus_GPa": 64.3, "bulk_modulus_bounds_GPa": [64.3, 64.8], "shear_modulus_bounds_GPa": [26.2, 30.3], "universal_anisotropy_index": 0.8, "bulk_over_shear_modulus": 2.28, "young_moduli_along_x_y_z_GPa": [120, 87.8, 83.5], "linear_compressibilities_along_x_y_z_per_TPa": [5.1, 4.2, 6.26], "longitudinal_sound_speed_km_per_s": 4.86, "transverse_sound_speed_km_per_s": 2.56, "mean_sound_speed_km_per_s": 2.86, "debye_temperature_K": 347, "minimum_lattice_thermal_conductivity_W_per_m_K": 0.92}, "ground_state": {"method": "r²SCAN", "program": "dft", "energy_above_hull_meV_per_atom": 0, "magnetic_order": "none"}, "notes_on_the_results": {"notes": ["The remaining notes are on the crystal's structure and ground state.", "Learned potentials relaxed some other structures of this formula and put them higher, and DFT didn't calculate them, so one may still be lower."]}, "run_times": {"this_property": ["r²SCAN relaxation in a fixed cell for the elastic constants, 7 runs (28 atoms, 54 k-points): from 10 s (2 steps) to 26 s (5 steps) on 16 vCPUs (AMD EPYC), summing to 2.2 min."]}}